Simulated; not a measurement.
{"formula": "MgSe", "space_group": "Fm-3m", "property": "point defect", "of": {"defect": "Li on Mg's site"}, "method": {"name": "DD-RSH-CAM supercell at one k-point, with the atoms held where r²SCAN left them after a search in PBEsol, and corrected for its size", "program": "VASP 6.6.1, with our DFT code for the band gap and the permittivities, and pydefect 0.10.1 for the correction", "known_error": "Four deep acceptors' levels were 0.4 to 1.2 eV deeper than measured."}, "notes": ["Charges from +1 to −1 were calculated, in a supercell of 54 atoms whose images lie 11.6 Å apart. There, at one mean-value k-point, away from Γ, VASP relaxed seven defect structures with PBEsol, and then, with r²SCAN, the best at each charge that the defect held. A relaxation stops, often at its first step in the second functional, once it is predicted to gain under 4 meV more in the first or 8 meV in the second, and that gain is counted. One that runs out of steps may have up to 50 meV left. The size correction (after Kumagai and Oba) uses a static permittivity of 17.2.", "The remaining notes are on the crystal's structure and ground state.", "A real form can lie above another if it is made at high pressure or temperature. DFT can also misrank two forms, as r²SCAN puts rutile above anatase, and hcp Co above bcc.", "The gap in r²SCAN is typically 20 to 30% too narrow, by our tests."], "caution": "Some of these results are doubtful; see the notes after them.", "structure": {"cell": {"a": 5.473}, "sites": [["Mg", "4a", 0, 0, 0], ["Se", "4b", 0.5, 0.5, 0.5]], "relaxed_in": "r²SCAN", "starting_structure": "a measured one from the Crystallography Open Database"}, "values": {"stable_charges": null, "transition_levels": null}, "ground_state": {"method": "r²SCAN", "program": "our DFT code", "energy_above_hull_meV_per_atom": 11, "magnetic_order": "none"}, "notes_on_the_results": {"notes": ["VASP then ran DD-RSH-CAM on two of the defect's structures and on the perfect cell, with the atoms held. Those are the states that were stable in r²SCAN or might become so, and the hybrid hasn't tested any other charge. The valence-band top is the perfect cell's highest level, moved by r²SCAN's step from its k-point to the true top, and the gap of 3.1 eV is DD-RSH-CAM's by our DFT code. DD-RSH-CAM's share of exact exchange falls from 100% at short range to 17% at long range, which is the inverse of the crystal's electronic permittivity, and is half way between at 0.4 Å.", "Its levels in DD-RSH-CAM aren't settled, since at a charge of 0 a carrier has a wide orbital, which in so small a cell gains up to 0.3 eV too much by exchange with itself.", "Counting from the valence-band top, the study from r²SCAN's energies, in HSE06's gap of 2.7 eV, has (0/−1) at 0.29 eV. That puts (0/−1) 2.37 eV below HSE06's conduction-band bottom. That study's energy at a charge of 0 isn't plain r²SCAN's, whose self-interaction tends to spread a carrier. The trapped hole's energy is taken from its orbital, as calculated in the same structure without that carrier.", "These further numbers aren't settled. By DD-RSH-CAM's own states, at 0 and −1, (0/−1) lies 0.24 eV above the valence-band top. The energy of so spread a hole depends on the cell. At its one k-point, the perfect crystal's highest filled level lies 0.04 eV below the valence-band top, and the hole gains up to 0.30 eV by exchange with itself.", "The remaining notes are on the crystal's structure and ground state.", "The crystal lies 11 meV per atom above another structure of this formula, one from the Materials Project in space group P6_3mc."]}, "run_times": {"this_property": ["Our DFT code, r²SCAN DFPT permittivity and Born charges with their ground state (2 atoms, 6×6×6 k-mesh, further k-points of its own for the field's response): 7 s on 4 vCPUs (AMD EPYC).", "Our DFT code, RPA@r²SCAN dielectric matrix at one q-point with its ground state (2 atoms, 2×2×2 k-mesh, 368 empty bands, 150 eV screening cutoff): 2 s on 4 vCPUs (AMD EPYC).", "Our DFT code, DD-RSH-CAM single point (2 atoms, 6×6×6 k-mesh): 4 s on 16 vCPUs (AMD EPYC).", "Our DFT code, DD-RSH-CAM's screened stand-in single point with band energies (2 atoms, 6×6×6 k-mesh, bands at 1 k-point): 5 s on 16 vCPUs (AMD EPYC).", "Our DFT code, r²SCAN single point (2 atoms, 6×6×6 k-mesh): 4 s on 4 vCPUs (AMD EPYC).", "Our DFT code, HSE06 single point with band energies (2 atoms, 6×6×6 k-mesh, bands at 1 k-point): 6 s on 16 vCPUs (AMD EPYC).", "Our DFT code, r²SCAN single point with band energies (2 atoms, 432 k-points, bands at 4 k-points): 6 s on 4 vCPUs (AMD EPYC).", "Our DFT code, r²SCAN DFPT Γ-point phonons, permittivity and Born charges with their ground state (2 atoms, 6×6×6 k-mesh, further k-points of its own for the field's response): 9 s on 4 vCPUs (Intel Xeon).", "pydefect, finite-size charge corrections, 13 runs: 2 to 4 s each on 4 vCPUs, summing to 36 s.", "Its runs, timed or not, include those on the perfect crystal, and the semilocal search for the defect's structures."]}}